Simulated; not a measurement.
{"formula": "Rb2LiSrBr5", "space_group": "Cmc2_1", "property": "electric field gradients and quadrupole couplings", "method": {"name": "r²SCAN+rVV10", "program": "dft", "known_error": "In our tests on 74 crystals, 83 quadrupole couplings of various elements lay typically 10% from the measured ones, and within 25% four times in five, though small ones can be far off."}, "notes": ["The gradients are for atoms at rest. Vzz is the tensor's principal value of largest size. A coupling is the size of eQVzz/h, for the isotope's tabulated quadrupole moment Q (Stone, IAEA, INDC(NDS)-0833, 2021). A site's number counts its element's sites in the structure's order.", "The remaining notes are on the crystal's structure and ground state.", "The gap of a halide in r²SCAN+rVV10 is typically 25 to 35% too narrow, by our tests."], "caution": "Some of these results are doubtful; see the notes after them.", "values": {"sites": {"Rb1": {"Vzz_1e21_V_per_m2": 2.44, "asymmetry": 0.8, "isotope": "87Rb", "quadrupole_coupling_size_MHz": 7.87, "highest_NQR_line_MHz": 4.33}, "Rb2": {"Vzz_1e21_V_per_m2": 2.29, "asymmetry": 0.56, "isotope": "87Rb", "quadrupole_coupling_size_MHz": 7.4, "highest_NQR_line_MHz": 3.89}, "Li": {"Vzz_1e21_V_per_m2": 0.116, "asymmetry": 0.36, "isotope": "7Li", "quadrupole_coupling_size_MHz": 0.112, "highest_NQR_line_MHz": 0.057}, "Sr": {"Vzz_1e21_V_per_m2": 2.9, "asymmetry": 0.91, "isotope": "87Sr", "quadrupole_coupling_size_MHz": 21.4, "highest_NQR_line_MHz": 3.32}, "Br1": {"Vzz_1e21_V_per_m2": -4.94, "asymmetry": 0.82, "Vzz_axis": "along c", "isotope": "79Br", "quadrupole_coupling_size_MHz": 36.9, "highest_NQR_line_MHz": 20.4}, "Br2": {"Vzz_1e21_V_per_m2": -5.85, "asymmetry": 0.63, "Vzz_axis": "along b", "isotope": "79Br", "quadrupole_coupling_size_MHz": 43.7, "highest_NQR_line_MHz": 23.2}, "Br3": {"Vzz_1e21_V_per_m2": -1.76, "asymmetry": 0.86, "Vzz_axis": "at 35° to its shortest bond (to Li)", "isotope": "79Br", "quadrupole_coupling_size_MHz": 13.1, "highest_NQR_line_MHz": 7.32}, "Br4": {"Vzz_1e21_V_per_m2": 2.3, "asymmetry": 0.84, "Vzz_axis": "at 14° to its shortest bond (to Sr)", "isotope": "79Br", "quadrupole_coupling_size_MHz": 17.1, "highest_NQR_line_MHz": 9.53}, "Br5": {"Vzz_1e21_V_per_m2": 2.72, "asymmetry": 0.18, "Vzz_axis": "at 14° to its shortest bond (to Li)", "isotope": "79Br", "quadrupole_coupling_size_MHz": 20.3, "highest_NQR_line_MHz": 10.2}}}, "structure": {"cell": {"a": 4.542, "b": 19.121, "c": 13.878}, "sites": [["Rb", "4a", 0, 0.1072, 0], ["Rb", "4a", 0, 0.1268, 0.3567], ["Li", "4a", 0, 0.4561, 0.2566], ["Sr", "4a", 0, 0.1983, 0.6627], ["Br", "4a", 0, 0.0395, 0.6716], ["Br", "4a", 0, 0.2923, 0.0165], ["Br", "4a", 0, 0.3167, 0.3109], ["Br", "4a", 0, 0.3535, 0.6769], ["Br", "4a", 0, 0.4932, 0.9172]], "relaxed_in": "r²SCAN+rVV10", "starting_structure": "a calculated one from the Alexandria database"}, "ground_state": {"method": "r²SCAN+rVV10", "program": "dft", "energy_above_hull_meV_per_atom": 17, "magnetic_order": "none"}, "notes_on_the_results": {"notes": ["By Löwdin's projections, Br1's p orbital along the axis of Vzz holds 1.90 electrons, and the two across it 1.87 each on average; Br2's p orbital along the axis of Vzz holds 1.89 electrons, and the two across it 1.84 each on average; Br5's p orbital along the axis of Vzz holds 1.92 electrons, and the two across it 1.93 each on average. These counts move charge from anions to cations, so they compare only between sites with like neighbours, and to about 0.03 electron. In our tests an imbalance of under 0.2 electron followed the gradient poorly.", "Where the asymmetry is near 1, Vzz's sign and axis say little."]}, "run_times": {"this_property": ["r²SCAN+rVV10 single point with electric field gradients (18 atoms, 80 k-points): 22 s on 16 vCPUs (Intel Xeon).", "r²SCAN+rVV10 single point (18 atoms, 80 k-points): 29 s on 16 vCPUs (Intel Xeon).", "Together these used 14 vCPU-minutes."]}}